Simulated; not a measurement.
{"formula": "BaAl2Si2", "space_group": "Cmcm", "property": "surface energy and work function", "of": {"face": "(0 0 1)", "termination": "half a plane of Ba, with Si at 1.20 Å beneath it as cut"}, "method": {"name": "r²SCAN on a slab", "program": "dft", "known_error": "In our r²SCAN tests, work functions were 0.2 eV too low on average and up to 0.7 (37 faces of 16 crystals), and five elements' mean surface energies within 21% of measurement; compounds' are untested."}, "notes": ["The surface stress is rough: in our test on one face of a metal, it went from 0.8 to 1.9 N/m with the mesh and the thickness.", "The cut leaves half of one plane on each side, and a face that ends in a whole plane can have very different values.", "The cut breaks 17.1 Ba–Al (3.65 to 3.82 Å), 12.9 Ba–Si (3.31 to 3.38 Å) and 4.3 Si–Si (2.40 Å) bonds per nm², for the two new faces together.", "The slab is bare and stoichiometric. A learned potential (PET-OMat) chose its cut and starting positions, from which r²SCAN relaxed it. A reconstruction may have been missed, and no other thickness was tried.", "The remaining notes are on the crystal's structure and ground state.", "A real form can lie above another if it is made at high pressure or temperature. DFT can also misrank two forms, as r²SCAN puts rutile above anatase, and hcp Co above bcc."], "structure": {"cell": {"a": 4.323, "b": 10.796, "c": 10.269}, "sites": [["Ba", "4c", 0, 0.0854, 0.25], ["Al", "8f", 0, 0.3783, 0.0338], ["Si", "8f", 0, 0.2005, 0.6331]], "relaxed_in": "r²SCAN", "starting_structure": "a calculated one from the Materials Project", "slab": {"atoms": 40, "thickness_A": 20.5, "surface_cell": {"a": 5.81, "b": 8.44, "gamma": 72.0}}}, "values": {"surface_energy_J_per_m2": 0.9, "work_function_eV": 2.83, "tensile_surface_stress_averaged_over_directions_N_per_m": 1.5, "outer_atoms_move_out_from_slab_middle_A": {"Ba": -0.19}}, "ground_state": {"method": "r²SCAN", "program": "dft", "energy_above_hull_meV_per_atom": 64, "magnetic_order": "none"}, "notes_on_the_results": {"notes": ["Another cut of this face gives 0.89 J/m², as the mean of its two sides.", "The remaining notes are on the crystal's structure and ground state.", "The crystal lies 64 meV per atom above another structure of this formula, a measured one (COD 4308097) in space group Pnma."]}, "run_times": {"this_property": ["The learned potential PET-OMat, first guess at the structure, which DFT may not use (10 atoms): 10 s on 4 vCPUs (AMD EPYC).", "The learned potential PET-OMat, screening and relaxations of candidate slabs, 3 runs (at most 112 atoms): from 36 s (1 face) to 4.0 min (14 faces) on 16 vCPUs (AMD EPYC), summing to 5.2 min.", "r²SCAN relaxation in a fixed cell, 4 runs (cell with vacuum): from 30 s (30 atoms, 36 k-points, 6 steps) to 71 s (40 atoms, 35 k-points, 6 steps) on 16 vCPUs, summing to 3.2 min.", "r²SCAN single point, 8 runs: from 11 s (10 atoms, 1,080 k-points) to 2.2 min (50 atoms, 36 k-points, cell with vacuum) on 16 vCPUs (Intel Xeon), summing to 7.1 min.", "Together these used 4.1 vCPU-hours.", "These runs were for 4 cuts of its faces together."]}}